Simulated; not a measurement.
{"formula": "Na2NiSeS", "space_group": "Cmc2_1", "property": "orbital make-up of the electronic states", "method": {"name": "r²SCAN, with Löwdin's projections of the states", "program": "our DFT code", "known_error": "In our tests on 61 crystals, our DFT code and VASP agreed within 0.05 eV on a centre and 1 point on a share nine times in ten, but another choice of orbitals often changes a share by 10 to 60% of itself, and typically moves a centre by 0.1 eV, or by 0.3 for an early metal's d and 0.7 for a metal's p."}, "notes": ["Our DFT code projects the states on free atoms' orbitals, made orthogonal by Löwdin's method, and our own script averages over energy, so counts and shares are approximate.", "A shell's centre is the mean energy of the middle 80% of its filled states, over all its element's atoms, and its marks are the means around their 10% and 90% points. Its count includes its share of the bonds, so a formally empty shell has one too.", "Energies are from the valence-band top, and states are counted down to −12 eV, or −17 for Se 4p and S 3p. A shell may have gaps between its marks, so its centre is a mean and needn't be a level. Weight in a distant band can pull a mark far out, and the centre too.", "The shares of the highest filled and the lowest empty state are means over any states that are degenerate with them. Those within 0.3 eV can differ, since a flatter band nearby can outweigh that state.", "The rest of the states lies in shells that aren't named, such as most elements' outer s, or in no orbital, as between the atoms. Most metals' empty p shells aren't projected on, so their neighbours' counts and shares take in part of that weight.", "These states are calculated without spin–orbit coupling, which would split Se 4p."], "values": {"filled_shells": {"Ni 3d": {"electrons_per_atom": 8.8, "centre_eV": -1.36, "lower_mark_eV": -3.6, "upper_mark_eV": -0.3}, "Se 4p": {"electrons_per_atom": 4.9, "centre_eV": -2.96, "lower_mark_eV": -4.9, "upper_mark_eV": -0.9}, "S 3p": {"electrons_per_atom": 5.0, "centre_eV": -3.07, "lower_mark_eV": -4.8, "upper_mark_eV": -0.9}}, "shares_within_0.3_eV_of_the_valence_band_top_percent": {"Ni 3d": 67, "S 3p": 16, "Se 4p": 14, "the rest": 3}, "shares_within_0.3_eV_of_the_conduction_band_bottom_percent": {"Ni 3d": 47, "Se 4p": 19, "S 3p": 19, "the rest": 14}, "shares_of_the_highest_filled_state_percent": {"Ni 3d": 59, "S 3p": 21, "Se 4p": 18, "the rest": 1}, "shares_of_the_lowest_empty_state_percent": {"Ni 3d": 50, "S 3p": 16, "Se 4p": 16, "the rest": 18}}, "structure": {"cell": {"a": 3.436, "b": 10.611, "c": 10.883}, "sites": [["Na", "4a", 0, 0.0628, 0], ["Na", "4a", 0, 0.3292, 0.2148], ["Ni", "4a", 0, 0.3721, 0.8622], ["Se", "4a", 0, 0.2159, 0.4801], ["S", "4a", 0, 0.0475, 0.2571]], "relaxed_in": "r²SCAN", "starting_structure": "a calculated one, made by putting other elements into a structure from the Materials Project or the Crystallography Open Database and relaxing it with the learned potential PET-OMat"}, "ground_state": {"method": "r²SCAN", "program": "our DFT code", "energy_above_hull_meV_per_atom": 36, "magnetic_order": "none"}, "notes_on_the_results": {"notes": ["The remaining notes are on the crystal's structure and ground state.", "At its size, the gap in r²SCAN is typically 20 to 40% too narrow, by our tests, and can be under half the real one."]}, "run_times": {"this_property": ["Our DFT code, r²SCAN single point with density of states (10 atoms, 243 k-points, 1,445-point k-mesh for the density of states): 62 s on 16 vCPUs (Intel Xeon)."]}}